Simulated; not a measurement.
{"material": "amorphous Si₈₈Ti₁₂ oxide", "family": "silicate glasses and oxynitrides", "design": {"base": "Si", "second": "Ti", "second_percent": 12, "third": null, "third_percent": 0, "fourth": null, "fourth_percent": 0, "nitrogen": 0}, "nominal_atomic_percent": {"O": 66.67, "Si": 29.33, "Ti": 4.0}, "method": "One cell of this glass, which learned potentials quenched from the melt and DFT then relaxed. One cell's values scatter about the glass's. Springs kept the hot anions from pairing. So fast a quench leaves more disorder than a real glass has, and the composition may really crystallise or unmix. VASP then calculated the cells in r²SCAN+rVV10 at one k-point, without spin. A cell counts as relaxed if no force is over 0.15 eV/Å. A learned potential proposes how the ions follow a strain or a field, and directions in which it slides are pinned. That can leave one cell's modulus a fifth too high. The moduli are Voigt's averages, an upper bound. Neighbours are counted within 1.32 times the cation's usual distance to its three nearest anions, and their means are over the cations. The mean bond length averages each kind of bond's median. The formation energy is from the elements' crystals and molecules, whose runs had their own cutoff and k-meshes, with no correction. The electrons' responses are plain r²SCAN's. The spectrum is of independent electrons on a finer mesh, with the empty bands raised by HSE06's shift. Tauc's line is fitted where α is 30,000 to 100,000 per cm, and no gap is given where it ends well below the cells' lowest transitions. The index is at 633 nm, from ε∞ in a finite field, with that spectrum's dispersion.", "check_against_measurements": {"summary": "Against measurements on dense films and bulk glasses of oxides and oxynitrides, this method's mean error, and its root-mean-square error in a change, were: density 1% low and 5% (45 cases); Young's modulus 18% low and 21% (29 cases); index 1% high and 3% (34 cases); dielectric constant κ 3% low and 37% (76 cases); Tauc gap 13% low and 23% (31 cases, and 1 with no value). Over amorphous materials of all sorts, they were 1% high and 2% for 50 bond lengths, and 1% high and 13% for 53 coordination numbers. No formation energy or thermal conductivity was compared.", "properties": {"density": {"bar": "met", "least_change_taken_as_resolved": "12%"}, "Young's modulus": {"bar": "missed, with an error in a change of 21% (23% among films), against a bar of 11% and 64% for predicting no change", "least_change_taken_as_resolved": "26%"}, "refractive index": {"bar": "missed, with an error in a change of 4.1% among films, against a bar of 3.5% and 19% for predicting no change", "least_change_taken_as_resolved": "7%"}, "dielectric constant κ": {"bar": "missed, with an error in a change of 37% (45% among films), against a bar of 15% and 90% for predicting no change", "least_change_taken_as_resolved": "57%"}, "Tauc gap": {"bar": "missed, with an error in a change of 23%, against a bar of 9% and 39% for predicting no change", "least_change_taken_as_resolved": "26%"}, "mean bond length": {"bar": "missed, with an error in a change of 2.7% among films, against a bar of 2% and 22% for predicting no change", "least_change_taken_as_resolved": "4%"}, "mean coordination number": {"bar": "missed, with an error in a change of 13% (15% among films), against a bar of 10% and 69% for predicting no change", "least_change_taken_as_resolved": "17%"}}}, "atoms_in_the_cell": {"O": 66, "Si": 29, "Ti": 4}, "density_g_per_cm3": 2.537, "youngs_modulus_gpa": 79.252, "mean_coordination": 4.061, "mean_bond_length_angstrom": 1.651, "formation_energy_ev_per_atom": -2.992, "static_dielectric_constant": 5.218, "refractive_index": 1.585, "tauc_gap_ev": 4.851, "bulk_modulus_gpa": 51.916, "shear_modulus_gpa": 31.813, "electronic_dielectric_constant": 2.467, "hse06_gap_between_levels_at_gamma_ev": 5.181, "failures": [], "structure_from_the_learned_potential": {"cubic_cell_side_angstrom": 11.07, "positions_angstrom": {"O": [[6.201, 3.445, 6.629], [3.882, 8.82, 10.107], [5.571, 2.802, 0.461], [7.682, 2.769, 8.596], [0.171, 3.826, 0.717], [5.798, 9.516, 3.021], [1.417, 7.26, 3.264], [1.65, 10.245, 6.496], [5.544, 4.308, 8.947], [2.463, 3.233, 9.505], [5.488, 8.01, 0.973], [4.759, 3.099, 4.585], [7.986, 10.633, 4.052], [6.246, 5.218, 1.166], [2.644, 9.292, 4.349], [3.455, 9.517, 1.608], [1.102, 0.341, 4.144], [5.755, 0.616, 4.501], [9.431, 10.507, 6.476], [5.614, 6.88, 9.638], [3.454, 3.715, 6.739], [8.159, 6.477, 5.638], [6.903, 10.442, 6.471], [6.518, 0.804, 2.022], [0.022, 1.622, 2.128], [10.209, 6.462, 4.096], [8.777, 4.651, 0.714], [0.942, 7.644, 9.03], [7.903, 5.882, 3.013], [0.619, 1.527, 10.486], [9.669, 3.407, 6.963], [10.57, 5.84, 10.16], [9.916, 3.462, 9.624], [4.089, 5.088, 10.792], [3.718, 6.046, 8.078], [4.998, 5.549, 5.767], [4.473, 10.251, 7.659], [10.644, 2.324, 4.729], [1.402, 9.725, 10.774], [10.104, 8.318, 2.225], [5.038, 7.967, 6.682], [8.181, 7.145, 0.767], [0.891, 5.213, 7.935], [2.683, 0.47, 9.182], [1.808, 2.923, 3.541], [3.963, 4.02, 2.117], [3.802, 1.416, 3.035], [4.52, 0.398, 0.193], [3.551, 1.085, 5.814], [8.261, 9.72, 0.63], [4.091, 7.494, 3.2], [1.3, 2.075, 7.74], [6.363, 9.323, 9.801], [2.85, 6.946, 5.56], [7.019, 0.723, 10.605], [7.501, 7.995, 7.645], [0.054, 9.009, 4.587], [8.459, 10.278, 9.005], [10.986, 9.969, 8.614], [7.679, 5.331, 7.932], [8.278, 1.638, 5.613], [9.838, 1.222, 8.337], [9.841, 6.767, 7.745], [10.187, 8.464, 10.664], [2.332, 2.288, 1.084], [8.836, 4.138, 4.617]], "Si": [[4.839, 3.957, 5.929], [0.383, 8.967, 9.799], [4.673, 5.592, 9.359], [0.73, 2.317, 0.837], [10.954, 7.779, 3.52], [4.97, 4.267, 0.854], [0.617, 1.789, 3.651], [2.752, 7.694, 4.097], [7.588, 10.314, 10.342], [4.433, 1.503, 4.534], [10.091, 4.476, 10.854], [9.694, 10.725, 8.07], [7.76, 5.714, 1.415], [8.782, 5.735, 4.354], [8.3, 6.665, 7.244], [5.853, 1.207, 0.578], [4.681, 8.664, 2.232], [3.037, 2.736, 2.47], [0.02, 6.349, 8.696], [4.118, 6.666, 6.553], [9.212, 8.393, 0.862], [8.146, 0.009, 5.625], [6.54, 10.912, 3.319], [9.33, 2.865, 5.468], [5.338, 8.224, 10.464], [9.283, 2.705, 8.379], [1.72, 1.762, 9.313], [1.307, 10.017, 4.927], [6.807, 3.983, 8.018]], "Ti": [[2.033, 3.809, 7.834], [3.041, 0.085, 7.273], [6.104, 9.206, 7.487], [3.163, 10.207, 11.004]]}}, "structure_relaxed_by_dft": {"cubic_cell_side_angstrom": 11.052, "positions_angstrom": {"O": [[6.19, 3.434, 6.622], [3.855, 8.813, 10.098], [5.553, 2.8, 0.451], [7.661, 2.759, 8.599], [0.183, 3.81, 0.722], [5.801, 9.492, 3.023], [1.415, 7.25, 3.249], [1.66, 10.213, 6.507], [5.521, 4.302, 8.938], [2.454, 3.223, 9.47], [5.477, 7.994, 0.968], [4.751, 3.091, 4.568], [7.992, 10.609, 4.034], [6.231, 5.216, 1.137], [2.654, 9.275, 4.35], [3.452, 9.506, 1.624], [1.115, 0.345, 4.164], [5.76, 0.617, 4.488], [9.434, 10.493, 6.452], [5.593, 6.875, 9.611], [3.452, 3.698, 6.725], [8.14, 6.478, 5.641], [6.898, 10.422, 6.457], [6.515, 0.798, 2.003], [0.026, 1.598, 2.129], [10.181, 6.455, 4.087], [8.77, 4.651, 0.723], [0.965, 7.642, 9.019], [7.864, 5.887, 3.011], [0.606, 1.514, 10.463], [9.643, 3.404, 6.957], [10.574, 5.836, 10.156], [9.901, 3.463, 9.614], [4.057, 5.091, 10.777], [3.705, 6.041, 8.057], [4.993, 5.542, 5.756], [4.499, 10.227, 7.691], [10.618, 2.322, 4.721], [1.395, 9.731, 10.772], [10.088, 8.312, 2.216], [5.025, 7.963, 6.668], [8.166, 7.141, 0.754], [0.89, 5.212, 7.923], [2.677, 0.476, 9.143], [1.807, 2.915, 3.534], [3.955, 4.008, 2.115], [3.794, 1.394, 3.028], [4.528, 0.387, 0.175], [3.555, 1.073, 5.812], [8.244, 9.714, 0.62], [4.091, 7.469, 3.198], [1.242, 2.098, 7.724], [6.344, 9.311, 9.783], [2.835, 6.928, 5.551], [7.015, 0.733, 10.561], [7.492, 7.979, 7.661], [0.06, 8.995, 4.587], [8.44, 10.243, 8.967], [10.984, 9.966, 8.599], [7.665, 5.32, 7.935], [8.254, 1.635, 5.604], [9.814, 1.218, 8.34], [9.831, 6.765, 7.747], [10.171, 8.457, 10.635], [2.335, 2.26, 1.075], [8.804, 4.14, 4.615]], "Si": [[4.835, 3.95, 5.913], [0.394, 8.963, 9.784], [4.648, 5.587, 9.343], [0.729, 2.296, 0.836], [10.933, 7.768, 3.514], [4.951, 4.265, 0.845], [0.616, 1.781, 3.654], [2.748, 7.674, 4.089], [7.575, 10.301, 10.307], [4.431, 1.493, 4.526], [10.085, 4.474, 10.847], [9.686, 10.706, 8.049], [7.741, 5.715, 1.41], [8.75, 5.736, 4.349], [8.291, 6.651, 7.248], [5.853, 1.21, 0.561], [4.68, 8.642, 2.236], [3.035, 2.719, 2.464], [0.032, 6.351, 8.691], [4.109, 6.659, 6.539], [9.198, 8.388, 0.853], [8.14, 0.006, 5.608], [6.543, 10.893, 3.305], [9.305, 2.867, 5.46], [5.312, 8.216, 10.443], [9.261, 2.702, 8.375], [1.698, 1.756, 9.282], [1.316, 9.996, 4.933], [6.789, 3.972, 8.015]], "Ti": [[2.019, 3.803, 7.802], [3.067, 0.06, 7.268], [6.109, 9.184, 7.481], [3.154, 10.2, 11.013]]}}, "run_times": ["melt and quench on the learned potential PET-MAD-S 1.6 (with VASP's single points, to correct its pressure), 6 runs (99 atoms): 4,666 to 8,478 s each on 4 vCPUs (AMD EPYC).", "r²SCAN+rVV10 relaxation in VASP, 6 runs (99 atoms): 265 to 2,709 s each on 16 vCPUs (AMD EPYC, Intel Xeon).", "r²SCAN response to a field in VASP, 4 runs (99 atoms): 759 to 1,898 s each on 16 vCPUs (AMD EPYC, Intel Xeon).", "r²SCAN response to a field in VASP (again, by damped steps, as the Born charges had missed their sum rule), 4 runs (99 atoms): 1,557 to 2,260 s each on 16 vCPUs (AMD EPYC, Intel Xeon).", "r²SCAN+rVV10 force constants in VASP, 4 runs (99 atoms): 568 to 784 s each on 16 vCPUs (AMD EPYC, Intel Xeon).", "r²SCAN+rVV10 elastic constants in VASP, 6 runs (99 atoms): 838 to 3,822 s each on 16 vCPUs (AMD EPYC, Intel Xeon).", "HSE06 levels in VASP, 4 runs (99 atoms): 162 to 326 s each on 16 vCPUs (AMD EPYC, Intel Xeon).", "r²SCAN optical spectrum in VASP, 4 runs (99 atoms): 366 to 592 s each on 16 vCPUs (AMD EPYC, Intel Xeon)."]}